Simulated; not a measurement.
{"material": "amorphous Si₂₉Ge₈Se₆₃", "family": "selector and phase-change alloys", "design": {"base": "Se", "second": "Ge", "second_percent": 8, "third": "Si", "third_percent": 29, "fourth": null, "fourth_percent": 0}, "nominal_atomic_percent": {"Ge": 8.0, "Se": 63.0, "Si": 29.0}, "method": "One cell of this glass, which learned potentials quenched from the melt and DFT then relaxed. One cell's values scatter about the glass's. The melts were cooled under a load, which was chosen to bring six trial glasses near their measured densities. So fast a quench leaves more disorder than a real glass has, and the composition may really crystallise or unmix. VASP then calculated the cells in r²SCAN+rVV10 at one k-point, without spin. A cell counts as relaxed if no force is over 0.15 eV/Å. A learned potential proposes how the ions follow a strain or a field, and directions in which it slides are pinned. That can leave one cell's modulus a fifth too high. The moduli are Voigt's averages, an upper bound. Neighbours are counted within 0.4 Å of the sum of their covalent radii but not across four-membered rings, and their means are over the atoms. The mean bond length averages each kind of bond's median. The formation energy is from the elements' crystals and molecules, whose runs had their own cutoff and k-meshes, with no correction. The electrons' responses are plain r²SCAN's. The spectrum is of independent electrons on a finer mesh, with the empty bands raised by HSE06's shift. Tauc's line is fitted where α is 100,000 to 400,000 per cm. The index is at 1550 nm, from that spectrum alone. The index leaves out the defects' absorption, below the Tauc gap or under 0.25 eV in r²SCAN. A nearly gapless cell's index can be a fifth from the others'.", "check_against_measurements": {"summary": "Against measurements on chalcogenide films and glasses, this method's mean error, and its root-mean-square error in a change, were: density 3% low and 4% (32 cases, and 1 with no value); Young's modulus 14% low and 20% (32 cases); index 7% high and 11% (18 cases); dielectric constant κ 4% high and 24% (8 cases, and 2 with no value); Tauc gap 22% low and 29% (27 cases). Over amorphous materials of all sorts, they were 1% high and 2% for 50 bond lengths, and 1% high and 13% for 53 coordination numbers. Between like materials the Tauc gap did no better than predicting no change. There were too few cases to judge dielectric constant κ. No formation energy or thermal conductivity was compared.", "properties": {"density": {"bar": "met", "least_change_taken_as_resolved": "10%"}, "Young's modulus": {"bar": "missed, with an error in a change of 20%, against a bar of 13% and 44% for predicting no change", "least_change_taken_as_resolved": "22%"}, "refractive index": {"bar": "missed, with an error in a change of 11%, against a bar of 3.5% and 22% for predicting no change", "least_change_taken_as_resolved": "13%"}, "mean bond length": {"bar": "missed, with an error in a change of 2.7% among films, against a bar of 2% and 22% for predicting no change", "least_change_taken_as_resolved": "4%"}, "mean coordination number": {"bar": "missed, with an error in a change of 13% (15% among films), against a bar of 10% and 69% for predicting no change", "least_change_taken_as_resolved": "17%"}}, "failed": {"Tauc gap, between like materials": "an error in a change of 29%, against a bar of 9% and 24% for predicting no change"}}, "atoms_in_the_cell": {"Ge": 8, "Se": 63, "Si": 29}, "density_g_per_cm3": 3.479, "youngs_modulus_gpa": 11.738, "mean_coordination": 2.7, "mean_bond_length_angstrom": 2.34, "formation_energy_ev_per_atom": -0.342, "static_dielectric_constant": 7.426, "refractive_index": 2.25, "tauc_gap_ev": 2.206, "bulk_modulus_gpa": 12.249, "shear_modulus_gpa": 4.379, "electronic_dielectric_constant": 5.023, "hse06_gap_between_levels_at_gamma_ev": 1.967, "failures": [], "structure_from_the_learned_potential": {"cubic_cell_side_angstrom": 14.49, "positions_angstrom": {"Ge": [[2.85, 10.251, 13.727], [8.468, 10.766, 3.537], [5.622, 2.577, 11.453], [6.095, 12.308, 10.866], [0.423, 9.984, 11.598], [5.438, 12.556, 2.847], [5.342, 14.222, 6.898], [2.685, 8.033, 10.127]], "Se": [[10.632, 7.004, 8.855], [9.669, 12.76, 0.095], [12.01, 4.797, 6.14], [10.7, 8.988, 0.766], [10.258, 8.333, 5.669], [1.468, 11.666, 3.12], [8.07, 4.34, 10.265], [9.923, 7.015, 12.142], [7.88, 13.333, 3.565], [10.649, 3.998, 2.811], [14.049, 2.493, 11.976], [1.3, 11.86, 12.685], [1.666, 0.233, 9.892], [6.026, 13.232, 0.455], [4.563, 10.35, 11.69], [3.132, 3.499, 11.437], [8.535, 5.099, 6.078], [12.542, 9.683, 12.08], [8.244, 14.001, 9.053], [1.763, 5.428, 14.284], [13.087, 13.794, 13.809], [3.025, 14.098, 5.958], [10.342, 12.958, 6.574], [1.69, 3.236, 7.753], [3.042, 8.382, 2.661], [7.457, 10.578, 5.776], [6.176, 10.117, 2.465], [4.25, 5.1, 2.449], [14.195, 12.824, 6.325], [1.002, 6.131, 9.833], [11.509, 0.102, 2.75], [1.754, 8.254, 12.54], [8.625, 0.923, 12.258], [4.644, 2.95, 5.346], [2.082, 0.731, 13.666], [5.014, 1.564, 8.62], [10.944, 2.196, 9.859], [7.707, 9.73, 13.435], [8.036, 6.379, 0.849], [8.316, 1.633, 1.406], [5.947, 7.266, 4.86], [11.375, 12.938, 10.336], [14.349, 8.886, 0.95], [10.379, 3.769, 13.396], [13.916, 2.374, 1.298], [12.813, 6.226, 13.794], [4.51, 12.49, 8.817], [0.876, 2.38, 4.617], [4.84, 14.344, 11.907], [1.06, 9.806, 9.376], [6.679, 7.659, 10.351], [9.49, 1.739, 5.232], [0.208, 5.806, 2.88], [12.205, 10.987, 4.102], [3.228, 1.058, 2.428], [8.944, 10.266, 9.027], [4.86, 7.152, 13.535], [6.061, 3.544, 13.84], [4.517, 5.247, 8.435], [2.364, 6.072, 5.552], [12.476, 10.201, 7.976], [0.591, 9.189, 5.498], [3.991, 10.473, 5.664]], "Si": [[10.522, 9.045, 7.828], [2.525, 4.603, 9.37], [9.502, 3.029, 11.413], [3.902, 6.722, 3.992], [10.193, 3.923, 5.089], [1.663, 1.688, 11.624], [7.853, 6.2, 11.631], [9.833, 12.331, 8.699], [7.985, 13.713, 1.334], [1.47, 2.535, 2.414], [10.085, 1.82, 3.062], [3.956, 14.481, 9.797], [9.058, 7.973, 14.047], [2.343, 9.853, 4.229], [9.903, 1.666, 14.127], [3.375, 4.321, 6.667], [6.661, 5.717, 13.604], [11.251, 14.397, 0.475], [10.375, 6.313, 6.705], [2.978, 1.458, 4.704], [0.048, 6.592, 0.745], [12.598, 8.49, 14.023], [2.033, 4.741, 1.938], [6.0, 8.697, 12.299], [9.972, 0.197, 10.341], [5.803, 9.543, 4.682], [14.379, 1.271, 13.887], [12.209, 11.712, 6.275], [14.402, 11.217, 4.701]]}}, "structure_relaxed_by_dft": {"cubic_cell_side_angstrom": 14.488, "positions_angstrom": {"Ge": [[2.868, 10.452, 13.624], [8.637, 10.998, 3.769], [5.784, 2.362, 11.648], [6.083, 12.315, 10.745], [0.344, 9.881, 11.624], [5.291, 12.278, 2.782], [5.255, 14.278, 6.958], [2.625, 7.903, 10.19]], "Se": [[11.558, 7.342, 8.98], [9.579, 12.781, 0.833], [12.39, 4.722, 6.411], [10.578, 9.017, 0.694], [10.984, 8.275, 5.655], [1.773, 11.657, 2.803], [7.706, 4.114, 10.429], [9.82, 6.919, 12.081], [7.366, 13.315, 3.963], [10.556, 4.152, 3.256], [13.866, 2.338, 11.949], [1.079, 11.842, 12.673], [1.554, 0.183, 9.891], [5.978, 13.514, 0.659], [4.544, 10.337, 11.496], [3.075, 3.319, 11.479], [8.965, 5.382, 6.701], [12.469, 9.47, 12.008], [8.195, 13.871, 8.368], [1.662, 5.42, 14.254], [12.765, 13.85, 14.083], [2.945, 14.125, 5.939], [10.267, 12.737, 5.897], [1.562, 3.275, 7.773], [3.169, 8.32, 2.565], [7.7, 10.053, 5.857], [6.567, 9.987, 2.405], [4.177, 4.976, 2.432], [14.175, 13.172, 5.627], [0.94, 6.006, 10.115], [11.578, 0.333, 3.112], [1.812, 8.313, 12.639], [8.588, 0.63, 11.694], [4.563, 2.943, 5.44], [1.868, 0.62, 13.701], [4.947, 1.546, 8.769], [10.731, 2.468, 9.59], [7.653, 9.724, 13.308], [7.956, 6.425, 0.842], [8.252, 1.777, 2.06], [6.008, 7.033, 4.757], [11.469, 13.387, 9.521], [14.249, 8.852, 0.902], [10.241, 3.468, 13.414], [13.782, 2.475, 1.291], [12.617, 6.116, 13.945], [4.38, 12.493, 8.74], [0.806, 2.498, 4.639], [4.683, 14.085, 11.966], [0.996, 9.648, 9.405], [6.621, 7.563, 10.306], [9.703, 1.871, 5.802], [0.197, 5.842, 2.915], [12.448, 10.898, 3.635], [3.076, 1.078, 2.429], [9.435, 10.274, 8.811], [4.774, 7.18, 13.493], [5.91, 3.566, 13.944], [4.389, 5.234, 8.532], [2.375, 6.15, 5.571], [12.898, 10.693, 7.614], [0.833, 9.475, 5.425], [4.297, 10.431, 5.46]], "Si": [[11.173, 9.216, 7.731], [2.437, 4.487, 9.503], [9.391, 2.787, 11.427], [3.914, 6.636, 3.938], [10.384, 4.028, 5.549], [1.508, 1.6, 11.657], [7.737, 6.08, 11.635], [9.936, 12.399, 8.144], [7.841, 13.919, 1.791], [1.326, 2.559, 2.406], [10.079, 1.94, 3.554], [3.842, 14.418, 9.867], [8.974, 7.951, 13.958], [2.582, 9.904, 4.067], [9.303, 1.485, 14.336], [3.28, 4.354, 6.719], [6.556, 5.706, 13.646], [11.0, 0.149, 0.859], [10.988, 6.423, 6.982], [2.878, 1.495, 4.704], [14.432, 6.546, 0.763], [12.477, 8.401, 14.022], [1.948, 4.726, 1.906], [5.944, 8.676, 12.208], [9.764, 0.392, 9.723], [6.063, 9.309, 4.542], [14.153, 1.205, 13.943], [12.323, 11.85, 5.712], [0.109, 11.334, 4.306]]}}, "run_times": ["melt and quench on a learned NEP in LAMMPS, and an anneal on PET-MAD-S 1.6, 6 runs (100 atoms): 942 to 972 s each on 4 vCPUs (AMD EPYC).", "r²SCAN+rVV10 relaxation in VASP, 6 runs (100 atoms): 498 to 2,041 s each on 16 vCPUs (AMD EPYC, Intel Xeon).", "r²SCAN response to a field in VASP, 4 runs (100 atoms): 1,126 to 1,558 s each on 16 vCPUs (AMD EPYC, Intel Xeon).", "r²SCAN+rVV10 force constants in VASP, 4 runs (100 atoms): 543 to 1,354 s each on 16 vCPUs (AMD EPYC).", "r²SCAN+rVV10 elastic constants in VASP, 6 runs (100 atoms): 1,027 to 1,638 s each on 16 vCPUs (AMD EPYC, Intel Xeon).", "HSE06 levels in VASP, 4 runs (100 atoms): 160 to 232 s each on 16 vCPUs (AMD EPYC, Intel Xeon).", "r²SCAN optical spectrum in VASP, 4 runs (100 atoms): 464 to 737 s each on 16 vCPUs (AMD EPYC, Intel Xeon)."]}